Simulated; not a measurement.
{"formula": "La3TiBi5", "space_group": "P6_3/mcm", "property": "dilute substitutional solute", "of": {"solute": "Fe"}, "method": {"name": "r²SCAN+rVV10 supercell, relaxed in a fixed cell and corrected for its strain", "program": "dft", "known_error": "In pure non-magnetic metals, plain r²SCAN missed 22 measured heats of solution by 0.13 eV on average and up to 0.5, 32 changes of volume by 0.6 Å³ and up to 3.8, with transition metals' the worst, and 18 bindings with a vacancy by 0.07 eV and up to 0.2, and all three heats at saturation were 0.3 to 0.7 eV too high; no compound was checked."}, "notes": ["One atom of Fe took the place of one of Ti or La or Bi in a supercell of 54 atoms that repeats every 9.8 Å, and the atoms were relaxed in the fixed cell. Each of four unlike sites was calculated.", "An element's sites are numbered in the order in which the structure lists them.", "The values leave out spin–orbit coupling."], "caution": "Some of these results are doubtful; see the notes after them.", "values": {"replaces": "Ti", "heat_of_solution_from_its_element_eV": 1.22, "chemical_potential_of_the_replaced_atom_for_that_heat_from_its_element_eV": -0.76, "heat_of_solution_at_saturation_eV": 1.22, "change_of_volume_Å3_per_solute_atom": -0.1, "solute_moment_μB": 3.3}, "structure": {"cell": {"a": 9.751, "c": 6.455}, "sites": [["La", "6g", 0.3813, 0, 0.25], ["Ti", "2b", 0, 0, 0], ["Bi", "4d", "1/3", "2/3", 0], ["Bi", "6g", 0.7496, 0, 0.25]], "relaxed_in": "r²SCAN+rVV10", "starting_structure": "a measured one from the Crystallography Open Database"}, "ground_state": {"method": "r²SCAN+rVV10", "program": "dft", "energy_above_hull_meV_per_atom": 0, "magnetic_order": "none"}, "notes_on_the_results": {"notes": ["Its heat of solution on Ti is 1.22 eV, counted from ferromagnetic bcc Fe (space group Im-3m). That is for the growth of the host that favours the solute most, with a chemical potential, counted from the element at 0 K, of −0.76 eV for Ti, in equilibrium with solid LaBi₂ from our own calculations and solid LaBi from the Materials Project. The heat would be 1.85 eV on La, 2.58 eV on Bi2 and 2.84 eV on Bi1, in the growth that favours each. So those differences needn't be site preferences. The Fe prefers the site of Ti to that of La by 0.77 eV where the host is grown poorest in Ti, the site of Ti to that of La by 0.49 eV where it is poorest in La, and the site of Ti to that of La by 0.60 eV where it is poorest in Bi. None of the compounds of Fe that were calculated would form first in that growth, so the heat at saturation is the same. The higher the heat at saturation, the less dissolves. r²SCAN puts the magnetic metal Fe too low in energy beside many of its compounds, so a heat that is counted from it may be some tenths of an eV too high, above all where the solute loses its moment.", "With the Fe on Ti, relaxing moves the nearest atoms: 6 Bi by 0.02 Å inwards; 2 Ti by 0.09 Å inwards. The Fe stays on the site, and as nearest neighbours has 6 Bi at 2.91 Å and 2 Ti at 3.13 Å. By the cell's stress and the host's bulk modulus, each atom of Fe would hardly change the crystal's volume, by −0.1 Å³. The Fe has a moment of 3.31 μB. A real solute's may fluctuate or be screened, which this calculation can't show, and its size and heat depend on it. The cell has a net moment of 4.24 μB, along the solute's. The host's largest moments, up to 0.13 μB, are on 1 Ti at 9.7 Å from the solute's site.", "On La the Fe would change the volume by −4.2 Å³, ends 1.30 Å off the site, has a moment of 3.04 μB, and has 3 Bi at 2.64 to 2.69 Å and 1 Ti at 2.70 Å. On Bi2 it would change the volume by −3.5 Å³, ends 0.54 Å off the site, has a moment of 2.97 μB, and has 2 Ti at 2.65 Å.", "With the Fe on Bi1, a check fails. It changes the moments of atoms over 5.6 Å away by up to 0.3 μB, so the supercell has left the crystal's magnetic state. That bears only on a much dearer site's figure.", "No site between the atoms was calculated. Each cell was relaxed again after the Fe had been pushed 0.3 Å off its place, so that no symmetry could hold it. That lowered the cell's energy by 0.14 eV for the lone Fe on La, and the results above are for that form. A lower form may still have been missed. Zero-point motion and the entropy of vibrations are left out."]}, "run_times": {"this_property": ["Choice of a supercell: 3 s on 16 vCPUs (AMD EPYC).", "r²SCAN+rVV10 single point (18 atoms, 324 k-points): 61 s on 4 vCPUs (Intel Xeon 6975P-C).", "r²SCAN+rVV10 single point, 11 runs: from 16 s (18 atoms, 324 k-points) to 12 min (54 atoms, 108 k-points, spin-polarised) on 16 vCPUs, summing to 41 min.", "r²SCAN+rVV10 single point (54 atoms, 108 k-points, spin-polarised): 11 min on 32 vCPUs (AMD EPYC).", "r²SCAN+rVV10 relaxation in a fixed cell, 17 runs (54 atoms, 18 k-points): from 33 s (4 steps) to 7.8 min (spin-polarised, 6 steps) on 16 vCPUs, summing to 52 min.", "Together these used 31 vCPU-hours.", "Its runs, timed or not, include those on the perfect crystal, but not any shared ones behind its elements' energies and its competing phases."]}}